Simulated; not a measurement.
{"formula": "Cs2NiFe(CN)6", "space_group": "Fm-3m", "property": "phonon spectrum", "method": {"name": "harmonic phonons by finite displacements in r²SCAN", "program": "The DFT code for the forces and phonopy 4.13 for the interpolation, with our own scripts for the force constants and sums", "known_error": "In our tests of r²SCAN on magnetic insulators, mostly with a U, the highest optical frequency at Γ, without any longitudinal shift, was typically 1% from the measured one and at worst 35% (17 crystals), and the entropy, which lacks the spins' part, up to 22% too low (4)."}, "notes": ["The force constants are from frozen waves at 3 distinct wavevectors, on a superlattice that is at least 14 Å across.", "The LO–TO splitting is from Born charges and ε∞ found by perturbation theory with PBEsol+U, on the crystal as relaxed in PBEsol+U, with a U of 3.5 eV on Fe and 6.2 eV on Ni, so the longitudinal modes and the highest frequency are less sure than the rest.", "The sums over the modes are given whether or not the crystal survives to each temperature, and leave out anharmonicity, thermal expansion and the spins' part.", "An instability between the calculated wavevectors could be missed, as could a weak one to a uniform strain.", "The Debye temperature is that of a Debye spectrum with the same mean frequency, and can lie far from the usual one, which rests on the sound waves.", "The dispersion's lines are in the reciprocal axes of the conventional cell, and run from Γ up to the wave that doubles the primitive cell. A point with * is interpolated, which is least sure for the lowest branches, and can make a real mode imaginary. At ζ = 0 the longitudinal modes have their shift for that direction.", "The remaining notes are on the crystal's structure and ground state.", "r²SCAN can choose the wrong magnetic order, or give one to a crystal that really has none."], "caution": "The crystal's structure or ground state is in some doubt; see the notes after the results.", "values": {"has_imaginary_modes": false, "highest_frequency_cm-1": 2198, "optical_frequencies_at_gamma_cm-1": [45, 45, 45, 55, 55, 55, 63, 63, 63, 203, 203, 203, 222, 222, 222, 265, 265, 265, 276, 276, 276, 361, 361, 361, 463, 463, 470, 470, 470, 500, 500, 500, 504, 537, 537, 537, 617, 617, 617, 2131, 2131, 2131, 2141, 2141, 2198], "frequencies_at_zone_boundary_cm-1": {"X": [37, 37, 38, 47, 47, 60, 61, 61, 64, 83, 119, 119, 186, 188, 188, 205, 209, 209, 234, 234, 263, 263, 269, 280, 361, 391, 391, 461, 463, 475, 475, 483, 501, 503, 504, 504, 531, 531, 538, 616, 616, 618, 2131, 2131, 2135, 2140, 2159, 2194], "L": [40, 40, 42, 42, 48, 50, 97, 97, 105, 133, 133, 152, 156, 156, 167, 177, 200, 200, 248, 248, 258, 258, 278, 284, 376, 381, 381, 464, 464, 478, 481, 481, 493, 497, 503, 503, 535, 535, 536, 614, 614, 623, 2127, 2127, 2145, 2145, 2151, 2194]}, "dispersion_cm-1": {"(ζ, 0, 0)": {"ζ = 0": [0, 0, 0, 45, 45, 45, 55, 55, 63, 63, 63, 74, 203, 203, 203, 222, 222, 231, 265, 265, 265, 276, 276, 287, 361, 361, 361, 463, 463, 470, 470, 472, 500, 500, 500, 504, 537, 537, 537, 617, 617, 623, 2131, 2131, 2141, 2141, 2148, 2198], "ζ = 1/2*": [26, 26, 42, 45, 45, 54, 58, 58, 64, 96, 96, 137, 170, 191, 191, 204, 217, 217, 253, 253, 265, 265, 267, 283, 361, 379, 379, 463, 464, 472, 472, 483, 500, 501, 501, 501, 534, 534, 537, 617, 617, 621, 2131, 2131, 2135, 2141, 2156, 2196], "ζ = 1": [37, 37, 38, 47, 47, 60, 61, 61, 64, 83, 119, 119, 186, 188, 188, 205, 209, 209, 234, 234, 263, 263, 269, 280, 361, 391, 391, 461, 463, 475, 475, 483, 501, 503, 504, 504, 531, 531, 538, 616, 616, 618, 2131, 2131, 2135, 2140, 2159, 2194]}, "(ζ, ζ, 0)": {"ζ = 0": [0, 0, 0, 45, 45, 45, 55, 55, 63, 63, 63, 74, 203, 203, 203, 222, 222, 231, 265, 265, 265, 276, 276, 287, 361, 361, 361, 463, 463, 470, 470, 472, 500, 500, 500, 504, 537, 537, 537, 617, 617, 623, 2131, 2131, 2141, 2141, 2148, 2198], "ζ = 1/2*": [33, 41, 42, 42, 50, 51, 63, 96, 98, 99, 133, 145, 150, 168, 188, 191, 206, 215, 236, 250, 254, 262, 274, 282, 376, 379, 382, 464, 465, 475, 479, 480, 496, 500, 500, 504, 534, 535, 535, 614, 617, 621, 2127, 2132, 2136, 2145, 2155, 2194], "ζ = 1": [37, 37, 38, 47, 47, 60, 61, 61, 64, 83, 119, 119, 186, 188, 188, 205, 209, 209, 234, 234, 263, 263, 269, 280, 361, 391, 391, 461, 463, 475, 475, 483, 501, 503, 504, 504, 531, 531, 538, 616, 616, 618, 2131, 2131, 2135, 2140, 2159, 2194]}, "(ζ, ζ, ζ)": {"ζ = 0": [0, 0, 0, 45, 45, 45, 55, 55, 63, 63, 63, 74, 203, 203, 203, 222, 222, 231, 265, 265, 265, 276, 276, 287, 361, 361, 361, 463, 463, 470, 470, 472, 500, 500, 500, 504, 537, 537, 537, 617, 617, 623, 2131, 2131, 2141, 2141, 2148, 2198], "ζ = 1/4*": [34, 34, 44, 44, 46, 47, 77, 77, 82, 84, 84, 101, 187, 200, 200, 204, 204, 213, 258, 258, 262, 262, 271, 286, 369, 373, 373, 464, 464, 474, 475, 475, 498, 499, 501, 501, 536, 536, 536, 615, 615, 623, 2129, 2129, 2143, 2143, 2149, 2196], "ζ = 1/2": [40, 40, 42, 42, 48, 50, 97, 97, 105, 133, 133, 152, 156, 156, 167, 177, 200, 200, 248, 248, 258, 258, 278, 284, 376, 381, 381, 464, 464, 478, 481, 481, 493, 497, 503, 503, 535, 535, 536, 614, 614, 623, 2127, 2127, 2145, 2145, 2151, 2194]}}, "density_of_states": {"bin_width_cm-1": 200, "percent_of_modes": [33, 24, 25, 6, 0, 0, 0, 0, 0, 0, 12]}, "mean_frequency_cm-1": 529, "mean_frequency_by_element_cm-1": {"Cs": 44, "Ni": 207, "Fe": 360, "C": 739, "N": 563}, "debye_temperature_of_the_mean_frequency_K": 1015, "widest_gap_cm-1": 1504, "branch_groups": [{"branches": 24, "range_cm-1": [0, 287], "kinetic_energy_percent": {"N": 43, "Cs": 25, "C": 14, "Ni": 12}}, {"branches": 3, "range_cm-1": [361, 391], "kinetic_energy_percent": {"C": 60, "N": 39}}, {"branches": 5, "range_cm-1": [461, 484], "kinetic_energy_percent": {"C": 47, "N": 45}}, {"branches": 4, "range_cm-1": [493, 504], "kinetic_energy_percent": {"C": 74, "N": 25}}, {"branches": 3, "range_cm-1": [531, 538], "kinetic_energy_percent": {"C": 88, "N": 12}}, {"branches": 3, "range_cm-1": [614, 623], "kinetic_energy_percent": {"C": 54, "Fe": 37}}, {"branches": 5, "range_cm-1": [2127, 2159], "kinetic_energy_percent": {"C": 54, "N": 46}}, {"branches": 1, "range_cm-1": [2193, 2198], "kinetic_energy_percent": {"C": 56, "N": 44}}], "zero_point_energy_meV_per_atom": 98.4, "vibrational_free_energy_meV_per_atom": {"50 K": 98, "100 K": 95, "200 K": 82, "298 K": 61, "600 K": -34, "1000 K": -211}, "vibrational_entropy_J_per_K_mol_atoms": {"50 K": 3.7, "100 K": 8.4, "200 K": 16.5, "298 K": 23.0, "600 K": 36.7, "1000 K": 47.9}, "isochoric_heat_capacity_J_per_K_mol_atoms": {"50 K": 5.0, "100 K": 8.9, "200 K": 14.7, "298 K": 17.7, "600 K": 21.1, "1000 K": 22.9}, "isochoric_specific_heat_at_298_K_J_per_g_K": 0.529, "mean_on_site_force_constant_N_per_m": {"Cs": 17, "Ni": 176, "Fe": 589, "C": 712, "N": 648}, "rms_displacement_along_one_axis_at_298_K_Å": {"Cs": 0.175, "Ni": 0.089, "Fe": 0.084, "C": 0.106, "N": 0.137}, "rms_displacement_along_one_axis_at_0_K_Å": {"Cs": 0.055, "Ni": 0.043, "Fe": 0.039, "C": 0.062, "N": 0.073}}, "structure": {"cell": {"a": 10.213}, "sites": [["Cs", "8c", 0.25, 0.25, 0.25], ["Ni", "4a", 0, 0, 0], ["Fe", "4b", 0.5, 0.5, 0.5], ["C", "24e", 0.3157, 0, 0], ["N", "24e", 0.2013, 0, 0]], "relaxed_in": "r²SCAN", "starting_structure": "a calculated one from the Materials Project"}, "ground_state": {"method": "r²SCAN", "program": "dft", "energy_above_hull_meV_per_atom": 12, "magnetic_order": "ferromagnetic", "kind_of_order_is_decided_in_this_method": false}, "notes_on_the_results": {"notes": ["The optical frequencies at Γ are without the shift of the longitudinal modes, which takes none above the highest.", "The zone's boundary is listed only where a wave doubles the cell. The softest mode there has 99% of its kinetic energy on Cs, and moves the atoms mostly across the wavevector. Cs moves furthest.", "The forces are those of its calculated ferromagnetic order at 0 K.", "The remaining notes are on the crystal's structure and ground state.", "The magnetic order is undecided, since the lowest states are too close to rank with confidence. The spins lie 7.2 Å or more apart and hardly couple, so they would be paramagnetic at all but the lowest temperatures.", "The gap depends on the order: in r²SCAN and on the same k-points, another state, with opposed spins and no net moment, has a gap that is 0.09 eV wider.", "Without a U, the gap in r²SCAN of a compound with moments on an open d shell can be several times too narrow."]}, "run_times": {"this_property": ["r²SCAN single point (16 atoms, 4×4×4 k-mesh, spin-polarised): 16 s on 4 vCPUs (AMD EPYC).", "r²SCAN single point, 18 runs (spin-polarised): from 14 s (16 atoms, 4×4×4 k-mesh) to 37 s (32 atoms, 32 k-points) on 16 vCPUs (AMD EPYC), summing to 7.9 min.", "PBEsol+U single point, 2 runs (16 atoms, spin-polarised): 9 s (5×5×5 k-mesh) and 10 s (4×4×4 k-mesh) on 4 vCPUs (AMD EPYC).", "PBEsol+U relaxation (16 atoms, 4×4×4 k-mesh, spin-polarised, 5 steps): 17 s on 4 vCPUs (AMD EPYC).", "PBEsol+U single point with band energies, 2 runs (16 atoms, 5×5×5 k-mesh, spin-polarised): 12 s (bands at 3 k-points) and 17 s (bands at 22 k-points) on 4 vCPUs (AMD EPYC).", "PBEsol+U DFPT permittivity and Born charges with their ground state (16 atoms, 4×4×4 k-mesh, further k-points of its own for the field's response, spin-polarised): 21 s on 16 vCPUs (AMD EPYC).", "phonopy, phonon spectrum and thermal properties from given force constants (16 atoms): 3 s on 4 vCPUs (AMD EPYC).", "phonopy, phonon density of states from given force constants (16 atoms): 2 s on 4 vCPUs (AMD EPYC).", "phonopy, phonon dispersion from given force constants (16 atoms): 2 s on 4 vCPUs (AMD EPYC).", "Together these used 2.3 vCPU-hours."]}}